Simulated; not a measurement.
{"formula": "Fe15Ir", "space_group": "Pm-3m", "property": "Bader charges", "method": {"name": "r²SCAN, with Bader's analysis of the density", "program": "our DFT code", "known_error": "In our tests on over 100 crystals, our DFT code's and VASP's mean charges of an element differed by 0.01 e in the median, and by about 0.3 e at most, in perchlorates, where our DFT code's match a calculation with all the electrons."}, "notes": ["Sites are numbered by element in the order of the structure's list, and are given only where an element's atoms differ by 0.05 e or more.", "A Bader charge is not an oxidation state: in a salt it's usually smaller, and in an alloy it also counts how the atoms share the space.", "Our own script averages the atoms' charges, and gives any maximum of the density on a bond between two like atoms of a non-metal or metalloid to those atoms.", "Electrons between the atoms, as in an electride, count as an atom's unless the density has a maximum there.", "The values leave out spin–orbit coupling.", "The remaining notes are on the crystal's structure and ground state.", "r²SCAN can give a metal moments that are too large, or that the real one lacks, and can choose the wrong order."], "structure": {"cell": {"a": 5.762}, "sites": [["Fe", "1a", 0, 0, 0], ["Fe", "3c", 0, 0.5, 0.5], ["Fe", "3d", 0.5, 0, 0], ["Fe", "8g", 0.2468, 0.2468, 0.2468], ["Ir", "1b", 0.5, 0.5, 0.5]], "relaxed_in": "r²SCAN", "starting_structure": "a calculated one, made by putting other elements into a structure from the Materials Project or the Crystallography Open Database and relaxing it with the learned potential PET-OMat"}, "values": {"mean_charges_e": {"Fe": 0.08, "Ir": -1.24}, "charges_of_unlike_sites_e": {"Fe1": -0.07, "Fe2": 0.12, "Fe3": 0.01, "Fe4": 0.12}, "mean_basin_volumes_Å3": {"Fe": 11.5, "Ir": 18.4}}, "ground_state": {"method": "r²SCAN", "program": "our DFT code", "energy_above_hull_meV_per_atom": 0, "magnetic_order": "ferromagnetic"}, "run_times": {"this_property": ["Our DFT code, r²SCAN single point with Bader charges (16 atoms, 1,024 k-points, spin-polarised): 50 s on 16 vCPUs (AMD EPYC)."]}}